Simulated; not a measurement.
{"formula": "NaLuS2", "space_group": "R-3m", "property": "relaxed structure and ground state", "method": {"name": "optB88-vdW", "program": "VASP 6.6.1", "in_general": "The crystal is relaxed with density functional theory in VASP, a plane-wave PAW code, using optB88-vdW, a nonlocal van der Waals functional, with spin. DFT starts from a learned potential's guess (PET-MAD or PET-OMat) where that lies near the starting structure, and from the starting structure too where the guess goes far. A few collinear magnetic orders are tried wherever a moment survives, and the relaxation keeps the starting symmetry unless such an order lowers it. All this is at 0 K, for perfectly ordered crystals, without zero-point energy, spin–orbit coupling or a Hubbard U. VASP gives the energies, forces and stresses, and our own optimiser moves the atoms and the cell, with the stress corrected for the finite cutoff."}, "structure": {"cell": {"a": 3.889, "c": 19.788}, "sites": [["Na", "3a", 0, 0, 0], ["Lu", "3b", 0, 0, 0.5], ["S", "6c", 0, 0, 0.242]], "relaxed_in": "optB88-vdW", "starting_structure": "a measured one from the Crystallography Open Database", "before_relaxation": {"space_group": "R-3m", "cell": {"a": 3.891, "c": 19.85}, "sites": [["Na", "3a", 0, 0, 0], ["Lu", "3b", 0, 0, 0.5], ["S", "6c", 0, 0, 0.2415]]}}, "values": {"volume_Å3_per_atom": 21.6, "density_g_per_cm3": 5.04, "formation_energy_eV_per_atom": -1.985, "band_gap_eV": 2.27, "least_direct_gap_eV": 3.21, "magnetic_order": "none"}, "measured": ["Measured at 300 K: a = 3.891 Å and c = 19.850 Å (Fábry et al., Acta Crystallographica C, 2014; COD 2019541). The relaxed volume is 0.4% smaller. In the measured cell, the relaxed fractional coordinates put every atom within 0.01 Å of its measured place."], "notes_on_the_results": {"notes": ["Relaxed NaLuS₂: space group R-3m, 4 atoms in the primitive cell, 21.60 Å³ per atom, 5.04 g/cm³", "Neighbours: Na has 6 S at 2.88 Å [NaS₆ octahedron, angles 85 to 95°]. Lu has 6 S at 2.70 Å [LuS₆ octahedron]. S has 3 Lu at 2.70 Å and 3 Na at 2.88 Å. The shortest Na–Na distance is 3.89 Å, Lu–Lu 3.89 Å and Na–Lu 3.99 Å.", "Formation energy: −1.985 eV per atom, from bcc Na (space group Im-3m), hcp Lu (space group P6_3/mmc) and orthorhombic S₈ (space group Fddd).", "Magnetism: no moments survive from a start with parallel spins.", "Band gap (optB88-vdW): 2.27 eV, indirect, from Γ to the zone-boundary point k = (0, 0.5, 1). The least direct gap is 3.21 eV, at the zone-boundary point k = (0, 0.5, 1). Here k is in the reciprocal axes of the conventional cell."]}, "run_times": {"this_calculation": ["VASP, optB88-vdW single point, 2 runs (4 atoms): 22 s (64 k-points, spin-polarised, light settings) and 39 s (256 k-points) on 16 vCPUs (AMD EPYC).", "The learned potential PET-OMat, finite-difference Hessian to precondition DFT's relaxation (4 atoms): 11 s on 4 vCPUs (Intel Xeon).", "VASP, optB88-vdW relaxation (4 atoms, 64 k-points, 3 steps): 43 s on 16 vCPUs (AMD EPYC).", "VASP, optB88-vdW single point with band energies (4 atoms, 108 k-points, bands at 96 k-points): 33 s on 16 vCPUs (AMD EPYC).", "Together these used 37 vCPU-minutes."]}}